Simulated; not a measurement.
{"formula": "TiNbMnFe", "space_group": "F-43m", "property": "Mössbauer parameters", "of": {"nucleus": "57Fe"}, "method": {"name": "r²SCAN", "program": "dft", "known_error": "In our tests its isomer shifts missed 37 measured ones by 0.07 mm/s on average, and its splittings were typically a quarter off, but far more in FeSi, FeP and FeSe and where d orbitals are nearly degenerate."}, "notes": ["The parameters are for atoms at rest. Velocities are for the γ ray of 14.41 keV.", "The isomer shift is against α-iron, at room temperature, from the density at the nucleus by a straight line that is fitted to the measured shifts of 37 sites.", "The remaining notes are on the crystal's structure and ground state.", "r²SCAN puts the magnetic metals Cr, Fe and Co too low in energy beside many of their compounds, so one that has been made can seem unstable, most of all where that element is among its competing phases."], "values": {"sites": {"Fe": {"isomer_shift_mm_per_s": -0.28, "quadrupole_splitting_mm_per_s": 0}}}, "structure": {"cell": {"a": 5.996}, "sites": [["Ti", "4a", 0, 0, 0], ["Nb", "4b", 0.5, 0.5, 0.5], ["Mn", "4c", 0.25, 0.25, 0.25], ["Fe", "4d", 0.75, 0.75, 0.75]], "relaxed_in": "r²SCAN", "starting_structure": "a calculated one from the Alexandria database"}, "ground_state": {"method": "r²SCAN", "program": "dft", "energy_above_hull_meV_per_atom": 54, "magnetic_order": "none"}, "notes_on_the_results": {"notes": ["By Löwdin's projections, Fe's d orbitals hold 6.93 electrons. These counts move charge from anions to cations, so they compare only between sites with like neighbours, and to about 0.03 electron."]}, "run_times": {"this_property": ["r²SCAN single point with electric field gradients, 2 runs (4 atoms): 22 s (19×19×19 k-mesh) and 39 s (26×26×26 k-mesh) on 4 vCPUs (AMD EPYC).", "r²SCAN single point (4 atoms, 16×16×16 k-mesh): 16 s on 4 vCPUs (AMD EPYC).", "Together these used 5.1 vCPU-minutes."]}}